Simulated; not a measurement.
{"step": "CH2CHCH* + O* → CH2CCH* + OH*", "face": "Cu(111)", "about": "Part of a network of reactions for the thermal atomic layer deposition of Cu on itself. The slab was cut from the crystal at rev-vdW-DF2's lattice (a = 3.608 Å), and is 6.2 Å thick, with its lowest 50% of atoms held. In rev-vdW-DF2's tests of this slab with Cl, CO and an adatom, a finer k-mesh than the energies' moved an energy of adsorption by up to 0.02 eV (1.4%), a wider cell (where the site was the same) by 0.03 eV (2.2%), and more held layers by 0.04 eV (3.0%), where the percentages are of those energies' mean size.", "method": "Plane-wave PAW DFT in our DFT code. rev-vdW-DF2 made the structures and vibrations, from starts that learned potentials proposed, and r²SCAN+rVV10, optB88-vdW and RPBE are single points on those structures. optB88-vdW is close kin to rev-vdW-DF2, so their agreement shows little, and RPBE has no dispersion, so it binds large fragments too weakly. A star marks what is adsorbed. Each fragment is alone in its cell on a clean face, where a film that grows is crowded and rough. Energies are electronic, with no zero-point energy unless they say so. The slab is Cu64, with its lowest 32 atoms held, in a cell of 0.90 nm² by 22.5 Å, with a dipole correction. Its k-mesh is 2×2 shifted for structures and 4×4 shifted for energies, which are extrapolated from a Gaussian smearing of 0.2 eV. Each energy had a search for lower electronic states. rev-vdW-DF2's also tested for a magnet, and the other methods have spin only where it found one. Wavenumbers are with the slab held still, so by the reduced mass the stretch of a bond to one of its atoms is too low, by up to about half where that atom is much the lighter. Reactants and products are each at their lowest found, and apart, from runs that aren't among those timed here. Atoms count as bonded within 1.22 times the sum of their covalent radii plus 0.1 Å, and hollows of different stacking aren't told apart.", "search": "The learned potential PET-MAD began 18 scans and 40 guesses with the bonds half made, and refined the lowest, which it also tried at 24 other places. Another learned potential climbed from 32 copies of the lowest tops. DFT tried 3 of the lowest paths, and a lower one may exist. Moves between sites and conformers are taken to be faster than the step. One calculator jumped between all these structures, which is the likely cause of any warning on its trajectory's energy.", "known_errors": ["Against 15 barriers of small molecules on Ru, Rh, Ir and NiAl, derived from measurements (three are those of functionals that match molecular beams, one of them RPBE), the mean absolute error was 0.41 eV (46% of the mean size) in rev-vdW-DF2, 0.50 (55%) in r²SCAN+rVV10, 0.35 (39%) in optB88-vdW and 0.16 (18%) in RPBE. On average rev-vdW-DF2 put the 7 from the gas 0.56 eV (77%) too low, the 5 splittings on the surface 0.29 eV (31%) too low and the 3 recombinations 0.28 eV (22%) too high. In rev-vdW-DF2, 29 differences between them of over 0.2 eV (0.87 on average) were 58% off, and 86% had the right sign. So rev-vdW-DF2 missed our pass mark (0.2 eV and 25%, with differences under 50% off and 85% right in sign). RPBE met it. Trends between faces are barely tested. No measured case had a halogen, a precursor or a large ligand, or was on Mo or a silicide.", "A random 162 steps were searched again on PET-MAD alone, about three times as hard and from another seed. In rev-vdW-DF2 its top was over 0.1 eV lower (about 14% of a typical barrier) in 24, and that much higher in 11. Only 10 of the lower ones were converged saddles that lead to the products, and those were at most 0.5 eV lower.", "As a test of the program alone, VASP made r²SCAN+rVV10 single points on the same structures for 1099 steps of smaller fragments without spin. Its barriers differed from our DFT code's by a mean 0.004 eV (0.6% of their mean size), and by at most 0.03."], "outcome": "The top is a saddle that was converged on DFT's forces, with a negative curvature along its mode. DFT relaxations from its two sides gave the structures before and after it. Those could stop at 0.05 eV/Å, so either may be a shelf and no true minimum.", "top_above_the_reactants_eV": {"rev-vdW-DF2": 1.09, "r²SCAN+rVV10": 1.29, "optB88-vdW": 1.09, "RPBE": 1.08, "range": "0.21 eV, 18% of their mean size (0.20 eV without RPBE)"}, "reaction_energy_eV": {"rev-vdW-DF2": -0.17, "r²SCAN+rVV10": -0.18, "optB88-vdW": -0.16, "RPBE": -0.15, "range": "0.03 eV, 18% of their mean size (0.02 eV without RPBE)", "signs": "agree"}, "rates": {"about": "By transition-state theory, at kT/h over the highest in free energy of the top and the two sides, with no tunnelling, diffusion or count of equivalent paths. Where two fragments meet, a constant is per site, and is to be multiplied by both coverages. The adsorbate's atoms vibrate harmonically on a rigid slab, with imaginary modes and those under 50 cm⁻¹ raised to that, which understates the entropy of what is loosely bound.", "°C": [200, 300, 400], "forward": {"rev-vdW-DF2_zero_point_change_to_the_top_eV": -0.15, "rev-vdW-DF2_prefactor_over_the_top_at_300_°C_per_s": "2.2e+13", "log10_rate_constant_per_s": {"rev-vdW-DF2": [3.3, 5.1, 6.4], "r²SCAN+rVV10": [1.2, 3.4, 4.9], "optB88-vdW": [3.3, 5.1, 6.4], "RPBE": [3.4, 5.2, 6.5], "range": [2.2, 1.8, 1.6], "range_without_RPBE": [2.1, 1.7, 1.5]}}, "backward": {"rev-vdW-DF2_zero_point_change_to_the_top_eV": -0.1, "rev-vdW-DF2_prefactor_over_the_top_at_300_°C_per_s": "2.4e+12", "log10_rate_constant_per_s": {"rev-vdW-DF2": [0.0, 2.1, 3.6], "r²SCAN+rVV10": [-2.2, 0.3, 2.1], "optB88-vdW": [0.2, 2.3, 3.7], "RPBE": [0.3, 2.4, 3.9], "range": [2.5, 2.1, 1.8], "range_without_RPBE": [2.4, 2.0, 1.6]}}}, "in_rev-vdW-DF2": {"apart": {"CH2CHCH*": "C to 3 Cu; C to 1 Cu (×2)", "O*": "O to 3 Cu", "CH2CCH*": "C to 3 Cu (×2); C to 1 Cu", "OH*": "O to 3 Cu"}, "along_the_path": {"before": {"eV_against_the_top_on_the_structures_mesh": -0.72, "parting_C3–H4_Å": 1.1, "forming_H4–O8_Å": 2.59, "bonded": "C to 3 Cu; C to 1 Cu; O to 3 Cu"}, "top": {"eV_against_the_top_on_the_structures_mesh": 0.0, "parting_C3–H4_Å": 1.3, "forming_H4–O8_Å": 1.32, "bonded": "C to 3 Cu; C to 1 Cu (×2); O to 2 Cu"}, "after": {"eV_against_the_top_on_the_structures_mesh": -1.11, "parting_C3–H4_Å": 2.96, "forming_H4–O8_Å": 0.97, "bonded": "C to 3 Cu (×2); C to 1 Cu; O to 2 Cu"}}, "at_the_top": {"bonds_to_the_slab_Å": {"C1–Cu(s)": [1.99, 2.15, 2.22], "C3–Cu(s)": [2.31], "C5–Cu(s)": [2.14], "O8–Cu(s)": [1.9, 1.91]}, "own_bonds_Å": {"C1–H2": 1.1, "C1–C3": 1.41, "C3–H4": 1.3, "C3–C5": 1.4, "C5–H6": 1.09, "C5–H7": 1.1}, "bader_charge_e": -1.19, "bader_charges_e": {"C1": -0.39, "H2": 0.07, "C3": -0.23, "H4": 0.36, "C5": -0.13, "H6": 0.05, "H7": 0.05, "O8": -0.97}, "work_function_eV": {"clean": 5.02, "with_it": 4.75}, "d_band_centre_of_the_bonded_atoms_when_clean_eV": -2.44, "largest_move_of_a_slab_atom_Å": 0.15, "wavenumbers_cm-1": "1411i 75 112 171 250 287 337 367 426 450 569 574 732 823 967 998 1064 1249 1278 1385 1454 2948 2987 3088", "structure_Å": "C1 0.00 0.00 1.53; H2 0.79 -0.34 2.22; C3 -0.77 1.09 1.98; H4 -0.17 2.24 1.98; C5 -2.14 1.22 2.21; H6 -2.51 2.17 2.62; H7 -2.73 0.33 2.45; O8 0.17 3.37 1.39; Cu(s) 1.48 -0.73 0.05; Cu(s) 0.28 1.44 -0.04; Cu(s) -1.02 -0.89 0.07; Cu(s) -2.38 1.45 0.10; Cu(s) -1.12 3.76 0.04; Cu(s) 1.57 3.67 0.13"}}, "run_times": ["a search for a fragment's poses with the learned potential PET-MAD (71 atoms): 728 s on 16 vCPUs (Intel Xeon).", "a search for a step's saddles with the learned potential PET-MAD (72 atoms): 780 s on 16 vCPUs (Intel Xeon).", "rev-vdW-DF2 search for a saddle and its ends in our DFT code, with the learned potential PET-MAD choosing the steps (72 atoms): 936 s on 16 vCPUs (AMD EPYC).", "rev-vdW-DF2 relaxation of a slab in our DFT code (64 atoms): 33 s on 16 vCPUs (AMD EPYC).", "rev-vdW-DF2 single point on a slab in our DFT code, with a search for lower electronic states, 3 runs (64 to 72 atoms): 61 to 341 s each on 16 vCPUs (AMD EPYC, Intel Xeon).", "r²SCAN+rVV10 single point on a slab in our DFT code, with a search for lower electronic states, 2 runs (64 to 72 atoms): 156 to 203 s each on 16 vCPUs (AMD EPYC).", "optB88-vdW single point on a slab in our DFT code, with a search for lower electronic states, 2 runs (64 to 72 atoms): 51 to 114 s each on 16 vCPUs (AMD EPYC, Intel Xeon).", "RPBE single point on a slab in our DFT code, with a search for lower electronic states, 2 runs (64 to 72 atoms): 42 to 113 s each on 16 vCPUs (AMD EPYC, Intel Xeon).", "searches for saddles and their ends with a learned potential, and not DFT (72 atoms): 12 s on one shared H100.", "rev-vdW-DF2 force constants of an adsorbate by finite differences in our DFT code, 2 runs (72 atoms): 412 to 566 s each on 16 vCPUs (AMD EPYC, Intel Xeon)."]}